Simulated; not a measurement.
{"formula": "CdPdF6", "space_group": "R-3", "property": "quasiparticle band gap", "method": {"name": "G₀W₀ from r²SCAN, without phonons or spin–orbit coupling, but for the values that name the coupling", "program": "dft", "known_error": "In our tests on nine compounds of Fe, Co, Ni, Ru or Pt without moments, whose gaps are under 3 eV, G₀W₀ from r²SCAN missed the measured gap by 0.25 eV on average, and was usually too wide."}, "notes": ["For the gap with spin–orbit coupling, each band edge is moved as the coupling moves it in r²SCAN.", "Excitons absorb light below this gap: in our calculations on halides by 0.1 eV in a network with a narrow gap, as in PbI₂, and by 0.5 to 2.3 eV where the gap is wide or the complexes are separate, as in NaCl, LiF and Cs₂TiBr₆.", "The DFT code gives the quasiparticle levels, and our own scripts extrapolate them in plane waves and k-points and interpolate them onto a denser mesh of k-points.", "Coordinates of k are in the reciprocal axes of the conventional cell."], "caution": "Some of these results are doubtful; see the notes after them.", "structure": {"cell": {"a": 5.085, "c": 14.476}, "sites": [["Cd", "3a", 0, 0, 0], ["Pd", "3b", 0, 0, 0.5], ["F", "18f", 0.0217, 0.3673, 0.0892]], "relaxed_in": "r²SCAN", "starting_structure": "a calculated one from the Materials Project"}, "values": {"band_gap_eV": 5.1, "gap_type": "direct, or nearly so", "valence_top_at": "zone-boundary point k = (0, 0.5, 1)", "conduction_bottom_at": "zone-boundary point k = (0, 0.5, 1)", "least_direct_gap_eV": 5.1, "numerical_error_eV": 0.07, "quasiparticle_weight_at_valence_top": 0.74, "quasiparticle_weight_at_conduction_bottom": 0.76, "gap_between_the_same_states_in_r²SCAN_eV": 2.37, "gap_between_the_same_states_with_bare_exchange_eV": 14.0, "band_gap_with_spin_orbit_eV": 5.09, "least_direct_gap_with_spin_orbit_eV": 5.09}, "ground_state": {"method": "r²SCAN", "program": "dft", "energy_above_hull_meV_per_atom": 0, "band_gap_eV": 2.37, "magnetic_order": "none"}, "notes_on_the_results": {"notes": ["Other k-points, in another valley or along a flat band, lie so near an edge in energy that whether the gap is direct is too close to tell. Taken at face value, the valence band is 0.02 eV lower at a point near k = (0.13, 0.25, 1) than at the zone-boundary point k = (0, 0.5, 1).", "On 64 k-points, with the screening and the empty bands cut off at 100 eV, G₀W₀'s gap is an unconverged 4.89 eV. Extrapolating the mesh, from 32 and 64 points, changes that by −0.01 eV. Extrapolating the basis, by runs with harder PAW files and cutoffs of up to 400 eV on a coarser mesh, and by a remainder that is fitted to higher cutoffs in small cells, changes it by +0.21 eV. The numerical error is about ±0.07 eV, mostly from the basis.", "G₀W₀ more than doubles r²SCAN's gap, so it depends more than usual on that start. In our tests on 14 such crystals, a start from HSE06 gave 0.1 to 1.3 eV more, with a median of 0.45.", "Spin–orbit coupling changes r²SCAN's gap by under 0.02 eV."]}, "run_times": {"this_property": ["G₀W₀@r²SCAN quasiparticle energies with their ground state, 5 runs (8 atoms): from 3 s (4 k-points, 285 bands, 100 eV screening cutoff) to 31 s (4×4×4 k-mesh, 285 bands, 100 eV screening cutoff) on 4 vCPUs, summing to 65 s.", "G₀W₀@r²SCAN quasiparticle energies with their ground state (8 atoms, 4 k-points, 2,003 bands, 400 eV screening cutoff): 15 s on 16 vCPUs (AMD EPYC).", "r²SCAN single point with band energies (8 atoms, 98 k-points, bands at 8 k-points): 7 s on 4 vCPUs (Intel Xeon).", "r²SCAN+SOC single point with band energies (8 atoms, 98 k-points, with a search for the band edges over many further k-points): 5 s on 16 vCPUs (AMD EPYC).", "Together these used 10 vCPU-minutes."]}}